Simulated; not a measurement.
{"formula": "Rb3CoRh2Se6", "space_group": "C2/m", "property": "relaxed structure and formation energy", "method": {"name": "r²SCAN", "program": "dft", "known_error": "On compounds other than oxides and halides in our tests, it missed measured formation enthalpies by 0.06 eV per atom and volumes by 1.6% on average. Its competing phases and elements may have used any of our builds. Put on one zero, their energies agreed within 0.13 meV per atom in nine of ten, but about one magnetic run in fifty ended in another state."}, "notes": ["A learned potential took the relaxation's first steps, and DFT finished it. No distortion of lower symmetry was looked for, except any that an order of spins or orbitals brings, so the crystal may be unstable against one.", "The hull is built from a list of measured and predicted phases of these elements, in the same method. Most of those were relaxed by a learned potential and then loosely by DFT, which in a few left the potential's cell as it was.", "In our tests the cohesive energies of 22 transition metals missed by 0.4 eV per atom on average, and a compound carries its elements' errors in proportion.", "A label such as Rb1 counts that element's sites, in the structure's order.", "Our list of phases has no other structure of this formula, so none was compared."], "structure": {"cell": {"a": 6.618, "b": 11.461, "c": 7.769, "beta": 106.5}, "sites": [["Rb", "2a", 0, 0, 0], ["Rb", "4g", 0, 0.3299, 0], ["Co", "2d", 0, 0.5, 0.5], ["Rh", "4h", 0, 0.1666, 0.5], ["Se", "4i", 0.2288, 0, 0.6615], ["Se", "8j", 0.216, 0.3375, 0.6603]], "relaxed_in": "r²SCAN", "before_relaxation": {"source": "a calculated one from the Alexandria database", "space_group": "C2/m", "cell": {"a": 6.714, "b": 11.626, "c": 7.73, "beta": 106.83}, "sites": [["Rb", "2a", 0, 0, 0], ["Rb", "4g", 0, 0.3299, 0], ["Co", "2d", 0, 0.5, 0.5], ["Rh", "4h", 0, 0.1666, 0.5], ["Se", "4i", 0.2289, 0, 0.6585], ["Se", "8j", 0.2144, 0.3381, 0.6574]]}}, "values": {"formation_energy_eV_per_atom": -0.777, "energy_above_hull_meV_per_atom": 47, "cohesive_energy_eV_per_atom": 3.53, "band_gap_eV": 1.04, "gap_is_direct": false, "least_direct_gap_eV": 1.2, "density_g_per_cm3": 5.85, "volume_Å3_per_atom": 23.54, "magnetic_order": "none", "dimensions_of_bonding": 3, "is_polar": false, "nearest_neighbours_Å": {"Co–Se": 2.46, "Rh–Se": 2.53, "Rb–Se": 3.34}, "neighbours": {"Rb1": "6 Se (4 at 3.34 and 2 at 3.39 Å)", "Rb2": "6 Se (2 at 3.34, 2 at 3.36 and 2 at 3.37 Å)", "Co": "6 Se at 2.46 Å [CoSe₆ octahedron, angles 82 to 98°]", "Rh": "6 Se (4 at 2.53 and 2 at 2.54 Å) [RhSe₆ octahedron, angles 79 to 100°]", "Se1": "1 Co at 2.46 Å, 2 Rh at 2.54 Å and 3 Rb (2 at 3.36 and 1 at 3.39 Å)", "Se2": "1 Co at 2.46 Å, 2 Rh at 2.53 Å and 3 Rb (2 at 3.34 and 1 at 3.37 Å)"}, "shortest_distances_of_other_pairs_Å": {"Rb–Rb": 3.78, "Rh–Rh": 3.82, "Co–Rh": 3.82}, "lowest_mixture_of_other_formulas": [{"formula": "Rb2CoSe2", "space_group": "Ibam", "share_of_atoms": 0.417, "formation_energy_eV_per_atom": -0.994, "structure_is_from": "the Materials Project"}, {"formula": "RbRhSe2", "space_group": "R-3m", "share_of_atoms": 0.333, "formation_energy_eV_per_atom": -0.841, "structure_is_from": "Alexandria"}, {"formula": "RhSe2", "space_group": "Pnma", "share_of_atoms": 0.25, "formation_energy_eV_per_atom": -0.517, "structure_is_from": "the Materials Project"}], "energy_above_that_mixture_meV_per_atom": 47}, "notes_on_the_results": {"notes": ["Through its 6 Se, Co shares edges with 6 Rh. Through its 6 Se, Rh shares edges with 3 Co and 3 Rh. That count leaves out Rb.", "The formation energy is relative to bcc Rb, ferromagnetic fcc Co (lower in r²SCAN than its usual form), fcc Rh and trigonal Se.", "No lower state came from starting with parallel or opposed spins.", "The band gap is indirect, from a point near k = (0.25, 0, −0.47) to a point near k = (0.25, 0.74, 0.18). The least direct gap lies at a point near k = (0.46, 0, −0.42). Here k is in the reciprocal axes of the conventional cell.", "At its size, the gap in r²SCAN is typically 20 to 40% too narrow, by our tests, and can be under half the real one."]}, "run_times": {"relaxation_and_ground_state": ["The learned potential PET-OMat, first guess at the structure, which DFT may not use (12 atoms): 9 s on 4 vCPUs (AMD EPYC).", "r²SCAN single point, 2 runs (12 atoms): 8 s (3×3×3 k-mesh, light settings) and 33 s (32 k-points, spin-polarised) on 4 vCPUs (Intel Xeon).", "r²SCAN single point, 7 runs: from 6 s (12 atoms, 100 k-points, spin-polarised, light settings) to 56 s (24 atoms, 48 k-points, spin-polarised, light settings) on 16 vCPUs, summing to 3.3 min.", "r²SCAN relaxation (12 atoms, 32 k-points, 5 steps): 26 s on 4 vCPUs (Intel Xeon).", "r²SCAN relaxation, 2 runs (12 atoms, 135 k-points, spin-polarised): 22 s (8 steps) and 67 s (6 steps) on 16 vCPUs.", "r²SCAN single point with band energies (12 atoms, 32 k-points, bands at 85 k-points): 16 s on 16 vCPUs (AMD EPYC).", "r²SCAN single point with band energies, 4 runs (12 atoms, 32 k-points): from 12 s (bands at 15 k-points) to 27 s (bands at 41 k-points) on 4 vCPUs (Intel Xeon), summing to 78 s.", "Together these used 91 vCPU-minutes."]}}